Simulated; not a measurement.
{"material": "amorphous SiO₂/largely crystalline HfO₂ with an oxide layer of Hg", "family": "dipole layers between amorphous silica and largely crystalline hafnia", "design": {"dopant": "Hg", "codopant": null, "share": 50}, "added_cations_1e14_per_cm2": {"Hg": 7.26}, "method": "Learned potentials made this structure. NEP89 quenched the two films, and PET-MAD relaxed them, and then, with every mass set to 25 u, melted the middle of the stack at 5000 K, held it at 3200 K for 4.5 ps, cooled it to 1400 K in 9 ps and then to 100 K, and relaxed it. r²SCAN at 500 eV (PAW, Γ point, dipole correction) then relaxed it for up to 12 steps, towards 0.12 eV/Å. Atoms tagged 0 stayed where the potentials put them, and those tagged 2 moved as one body. The undoped stacks' and crystalline oxides' values were calculated beforehand in the DFT code, with the same PAW files. A threshold shift is the vacuum step of a blank, which is the same stack with a layer of HfO₂, less this stack's.", "check_against_measurements": "This method missed its check: for six elements, differences between mean shifts were 0.32 V off, where 0.25 was allowed and predicting no change gives 0.44. That supports a large change's direction, and not its size. The other quantities are unchecked. No measured shift was compared for Hg.", "limits": "There is no silicon channel, gate metal or fixed charge, and the layer was put at the interface by hand. The potentials have no explicit long-range electrostatics. PET-MAD's energies favour large dipoles more than r²SCAN's do, so it probably exaggerates differences between layers. The slab's free faces can set its gap. The melt's height is fixed by an assumed volume for each oxide, which the added thickness mostly repeats.", "note": "This is one small glass. Its step scatters from glass to glass by 0.6 to 1.2 V, depending on the layer, so only the mean of many is a prediction. A state's shares are as the DFT code divides it among the atoms, and another division would give other shares.", "zero_of_the_shifts": "The blank only adds HfO₂ to HfO₂, which should shift nothing, yet its vacuum step lies 0.26 ± 0.05 V from that of the stack with no layer, for an unknown cause. So the zero of these shifts is unsure by about that much, and those from the blank were mostly more negative than the measured ones.", "r2SCAN": {"vacuum_step_hafnia_less_silica_eV": -2.307, "slab_gap_eV": 0.612, "highest_filled_state_shares": {"O": 0.93, "Si": 0.04, "Hf": 0.0, "Hg": 0.03}, "lowest_empty_state_shares": {"O": 0.48, "Si": 0.01, "Hf": 0.03, "Hg": 0.48}, "threshold_shift_V": 1.252, "largest_force_left_eV_per_angstrom": 1.019, "dopants": {"Hg": {"effective_coordination_number": 2.72, "oxygen_bond_angstrom": 2.161, "share_of_its_oxygens_on_Si": 0.22, "share_of_its_oxygens_on_Hf": 0.67}}, "Si_O_Si_bridges": 46, "oxygens_on_one_Si": 5, "O_O_bonds": 0}, "structure_from_the_learned_potentials": {"cell_angstrom": [10.5, 10.5, 29.0], "elements": "O Si O O O Si Si Si Si O O Si O O Si O O Si O O O Si O O O O O Si Si Si O O O O O Si O Si O Si O O O Si Si O O O Si Si O O Si O Si O O O O O O Si O O Si O O O O O O Si Hf O O Hf O Hf O Hf O O Hf O Hf O O O O O Hf Hf Hf O O Hf O O O Hf O Hf O Hf O O O O Hf Hf Hf Hf O Hf O O O Hf O O O O O Hf O Hf O O O O Hf O O O O Hf O O O O O Hf O O Hg O Hg Hg O O O Hg Hg O Hg O Hg O Hg O", "tags": "0001011010000111101011011110001101000101110000011001111010000110010101112222112111222211111122212211222211112211122221122121221111122111212222111111111111111111", "positions_angstrom": [[9.705, 2.914, 5.177], [5.353, 4.503, 6.588], [2.316, 9.972, 5.702], [6.217, 3.545, 10.433], [0.91, 6.389, 7.517], [9.534, 8.007, 13.104], [5.57, 0.163, 11.623], [0.956, 6.766, 5.918], [1.57, 7.04, 11.567], [6.154, 0.969, 7.783], [7.594, 1.298, 5.615], [10.492, 2.656, 8.327], [0.578, 3.699, 7.232], [7.449, 8.426, 10.224], [4.756, 2.629, 10.846], [1.597, 7.257, 9.951], [2.487, 10.269, 10.048], [9.18, 1.547, 5.953], [5.396, 10.218, 10.054], [6.654, 5.392, 6.208], [1.385, 3.11, 11.202], [2.81, 0.317, 11.568], [1.204, 1.643, 8.705], [1.455, 0.132, 12.418], [8.036, 7.527, 12.634], [5.787, 1.72, 11.838], [9.748, 4.082, 12.376], [7.882, 5.614, 7.214], [3.874, 9.891, 6.238], [2.011, 6.292, 8.703], [0.135, 7.227, 12.241], [6.381, 6.16, 9.853], [5.508, 2.968, 6.071], [2.011, 5.515, 11.871], [10.183, 0.298, 5.604], [0.75, 9.684, 6.167], [4.953, 0.424, 5.535], [7.776, 7.021, 9.498], [9.308, 1.839, 7.552], [2.387, 4.307, 10.865], [10.463, 10.215, 10.221], [3.95, 4.05, 11.118], [0.666, 5.363, 5.095], [6.073, 1.426, 6.217], [3.725, 6.947, 6.4], [9.153, 5.271, 6.369], [5.13, 4.514, 8.209], [2.165, 4.808, 9.323], [10.271, 3.027, 11.302], [10.303, 4.247, 5.91], [4.221, 5.457, 5.943], [9.84, 3.195, 9.714], [1.142, 0.056, 9.144], [9.607, 9.585, 12.719], [6.303, 4.631, 9.293], [3.804, 10.355, 7.802], [9.797, 1.582, 11.873], [2.442, 7.147, 5.464], [4.506, 8.368, 6.163], [0.769, 9.697, 7.8], [0.193, 8.203, 5.701], [6.922, 8.322, 11.757], [5.536, 7.612, 12.084], [7.91, 7.113, 7.864], [4.909, 0.551, 8.752], [2.593, 7.98, 12.336], [7.689, 4.542, 8.435], [4.455, 1.991, 9.339], [3.37, 6.848, 7.997], [4.141, 10.059, 12.312], [9.009, 6.272, 10.153], [10.431, 0.111, 11.807], [0.929, 6.55, 23.466], [0.921, 2.547, 21.898], [0.929, 5.073, 22.083], [4.427, 1.296, 23.479], [9.559, 1.205, 19.518], [4.505, 2.364, 19.702], [2.679, 5.399, 23.899], [0.995, 2.27, 19.685], [2.807, 1.193, 20.084], [4.144, 8.551, 17.996], [6.177, 3.959, 22.372], [6.179, 0.147, 23.905], [0.926, 1.292, 23.478], [7.925, 10.326, 22.084], [6.201, 3.772, 20.288], [2.603, 3.69, 20.241], [4.425, 3.975, 18.386], [2.883, 5.933, 16.869], [6.307, 4.971, 18.469], [2.482, 4.966, 18.528], [7.928, 6.548, 23.469], [4.424, 7.796, 21.891], [0.927, 10.328, 22.077], [9.621, 4.716, 18.218], [2.676, 2.589, 23.853], [7.922, 2.549, 21.893], [6.781, 9.856, 12.292], [4.193, 8.151, 13.465], [6.18, 7.838, 23.846], [7.927, 1.297, 23.477], [4.428, 10.324, 22.09], [2.677, 3.957, 22.377], [9.682, 3.7, 20.202], [6.265, 1.301, 19.765], [5.779, 6.09, 16.939], [2.864, 6.506, 19.776], [6.177, 9.21, 22.374], [9.676, 9.213, 22.363], [2.752, 10.311, 18.561], [4.269, 7.257, 16.336], [3.017, 8.617, 15.179], [4.428, 6.543, 23.474], [2.671, 7.841, 23.844], [9.67, 2.593, 23.855], [7.923, 7.798, 21.884], [1.019, 7.773, 19.671], [8.225, 6.112, 18.714], [9.678, 5.404, 23.897], [4.427, 5.072, 22.084], [7.795, 3.532, 18.192], [9.678, 7.844, 23.834], [4.459, 7.76, 19.835], [4.424, 2.545, 21.894], [2.676, 9.21, 22.369], [9.566, 7.648, 14.67], [1.349, 1.075, 18.081], [9.486, 4.637, 16.287], [7.586, 8.921, 17.946], [7.77, 7.859, 19.636], [9.679, 0.149, 23.894], [6.178, 5.397, 23.897], [9.649, 8.554, 20.157], [2.731, 9.044, 20.271], [7.911, 2.365, 19.837], [2.673, 0.147, 23.898], [6.122, 8.971, 20.297], [7.927, 5.076, 22.081], [0.93, 7.798, 21.88], [6.174, 2.59, 23.848], [9.676, 3.961, 22.378], [0.958, 3.633, 18.177], [0.559, 6.079, 18.763], [9.62, 0.183, 17.687], [9.746, 10.058, 15.788], [3.176, 4.642, 14.244], [8.052, 5.121, 11.728], [5.59, 8.491, 15.147], [1.985, 3.058, 14.255], [4.373, 0.972, 18.008], [1.09, 9.249, 15.476], [6.073, 10.287, 17.834], [1.301, 8.889, 18.129], [7.653, 8.231, 15.352], [5.981, 6.493, 19.738], [6.675, 4.435, 13.985], [4.264, 6.33, 14.371], [0.385, 3.834, 15.145], [3.421, 1.765, 11.548]]}, "structure_after_r2SCAN": {"cell_angstrom": [10.5, 10.5, 29.0], "elements": "O Si O O O Si Si Si Si O O Si O O Si O O Si O O O Si O O O O O Si Si Si O O O O O Si O Si O Si O O O Si Si O O O Si Si O O Si O Si O O O O O O Si O O Si O O O O O O Si Hf O O Hf O Hf O Hf O O Hf O Hf O O O O O Hf Hf Hf O O Hf O O O Hf O Hf O Hf O O O O Hf Hf Hf Hf O Hf O O O Hf O O O O O Hf O Hf O O O O Hf O O O O Hf O O O O O Hf O O Hg O Hg Hg O O O Hg Hg O Hg O Hg O Hg O", "tags": "0001011010000111101011011110001101000101110000011001111010000110010101112222112111222211111122212211222211112211122221122121221111122111212222111111111111111111", "positions_angstrom": [[9.705, 2.914, 5.177], [5.353, 4.503, 6.588], [2.316, 9.972, 5.702], [6.166, 3.582, 10.465], [0.91, 6.389, 7.517], [9.526, 7.991, 13.058], [5.558, 0.198, 11.62], [0.956, 6.766, 5.918], [1.58, 7.077, 11.534], [6.154, 0.969, 7.783], [7.594, 1.298, 5.615], [10.492, 2.656, 8.327], [0.578, 3.699, 7.232], [7.505, 8.461, 10.2], [4.714, 2.659, 10.852], [1.67, 7.304, 9.936], [2.468, 10.256, 10.056], [9.18, 1.547, 5.953], [5.403, 10.225, 10.063], [6.654, 5.392, 6.208], [1.287, 3.17, 11.319], [2.785, 0.324, 11.564], [1.204, 1.643, 8.705], [1.434, 0.123, 12.433], [7.979, 7.534, 12.633], [5.742, 1.749, 11.857], [9.539, 3.984, 12.473], [7.882, 5.614, 7.214], [3.874, 9.891, 6.238], [2.011, 6.292, 8.703], [0.09, 7.337, 12.07], [6.467, 6.152, 9.911], [5.508, 2.968, 6.071], [1.941, 5.551, 11.908], [10.183, 0.298, 5.604], [0.75, 9.684, 6.167], [4.953, 0.424, 5.535], [7.837, 7.042, 9.484], [9.308, 1.839, 7.552], [2.315, 4.331, 10.913], [10.456, 10.209, 10.236], [3.879, 4.062, 11.145], [0.666, 5.363, 5.095], [6.073, 1.426, 6.217], [3.725, 6.947, 6.4], [9.153, 5.271, 6.369], [5.13, 4.514, 8.209], [2.098, 4.817, 9.368], [10.185, 3.017, 11.322], [10.303, 4.247, 5.91], [4.221, 5.457, 5.943], [9.831, 3.191, 9.727], [1.13, 0.053, 9.14], [9.569, 9.589, 12.752], [6.306, 4.636, 9.298], [3.804, 10.355, 7.802], [9.758, 1.557, 11.882], [2.442, 7.147, 5.464], [4.506, 8.368, 6.163], [0.769, 9.697, 7.8], [0.193, 8.203, 5.701], [6.917, 8.381, 11.695], [5.528, 7.66, 11.974], [7.91, 7.113, 7.864], [4.909, 0.551, 8.752], [2.591, 7.977, 12.37], [7.689, 4.542, 8.435], [4.452, 1.989, 9.352], [3.37, 6.848, 7.997], [4.134, 10.083, 12.307], [9.107, 6.328, 10.108], [10.413, 0.101, 11.817], [0.81, 6.756, 23.409], [0.802, 2.754, 21.841], [0.81, 5.279, 22.025], [4.308, 1.502, 23.421], [9.455, 1.41, 19.454], [4.378, 2.552, 19.669], [2.56, 5.605, 23.841], [0.886, 2.494, 19.626], [2.668, 1.402, 20.052], [4.085, 8.775, 17.938], [6.057, 4.165, 22.315], [6.06, 0.353, 23.847], [0.806, 1.498, 23.421], [7.806, 10.532, 22.027], [6.112, 3.983, 20.231], [2.476, 3.903, 20.146], [4.33, 4.159, 18.346], [3.022, 6.156, 16.889], [6.19, 5.109, 18.457], [2.375, 5.191, 18.469], [7.808, 6.754, 23.412], [4.305, 8.002, 21.833], [0.808, 10.534, 22.019], [9.501, 4.903, 18.157], [2.557, 2.795, 23.795], [7.803, 2.755, 21.835], [6.784, 9.894, 12.285], [4.246, 8.174, 13.401], [6.06, 8.045, 23.789], [7.807, 1.503, 23.419], [4.309, 10.53, 22.032], [2.558, 4.163, 22.319], [9.566, 3.932, 20.088], [6.15, 1.51, 19.73], [5.934, 6.209, 16.775], [2.703, 6.712, 19.719], [6.058, 9.417, 22.317], [9.557, 9.419, 22.305], [2.618, 10.554, 18.499], [4.341, 7.521, 16.326], [3.021, 8.553, 15.141], [4.309, 6.75, 23.416], [2.552, 8.048, 23.786], [9.55, 2.799, 23.797], [7.804, 8.005, 21.826], [0.899, 7.968, 19.596], [8.131, 6.237, 18.768], [9.559, 5.61, 23.839], [4.307, 5.278, 22.026], [7.704, 3.698, 18.112], [9.558, 8.05, 23.776], [4.312, 7.992, 19.8], [4.305, 2.751, 21.836], [2.557, 9.416, 22.311], [9.602, 7.496, 14.578], [1.226, 1.284, 18.018], [9.113, 4.856, 16.104], [7.482, 9.131, 17.953], [7.66, 8.043, 19.609], [9.559, 0.355, 23.837], [6.058, 5.603, 23.84], [9.534, 8.748, 20.075], [2.588, 9.257, 20.195], [7.808, 2.55, 19.796], [2.553, 0.353, 23.84], [6.004, 9.155, 20.238], [7.808, 5.282, 22.024], [0.81, 8.004, 21.822], [6.055, 2.796, 23.79], [9.556, 4.167, 22.32], [0.819, 3.862, 18.085], [0.424, 6.31, 18.579], [9.522, 0.28, 17.699], [9.585, 9.924, 15.846], [3.263, 4.865, 14.304], [8.119, 5.22, 11.678], [5.673, 8.621, 15.027], [1.943, 3.42, 14.366], [4.252, 1.192, 17.975], [0.966, 8.971, 15.501], [5.961, 10.5, 17.812], [1.212, 9.077, 18.034], [7.774, 8.962, 15.393], [5.781, 6.713, 19.532], [7.39, 5.978, 14.926], [4.535, 6.365, 14.341], [0.265, 4.149, 15.107], [3.365, 1.779, 11.532]]}, "run_times": ["melt and quench of 2 cells with the learned potential PET-MAD, 64 runs (160 atoms): 2,447 to 7,797 s each on 4 vCPUs (AMD EPYC, Intel Xeon).", "r²SCAN relaxation, 121 runs (160 atoms): 114 to 1,939 s each on 16 vCPUs (AMD EPYC, Intel Xeon).", "HSE06 single point, 3 runs (160 atoms): 553 to 1,151 s each on 16 vCPUs (AMD EPYC, Intel Xeon)."]}